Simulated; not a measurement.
{"formula": "Cd2Si2AsP3", "space_group": "C2", "property": "point defect", "of": {"defect": "Cd vacancy"}, "method": {"name": "DD-RSH-CAM supercell at one k-point, with the atoms held where r²SCAN left them after a search in PBEsol, and corrected for its size", "program": "VASP 6.6.1, with our DFT code for the band gap and the permittivities, and pydefect 0.10.1 for the correction", "known_error": "This sort of defect wasn't checked systematically, but donors' levels deeper than 0.1 eV were 0.4 eV from measured ones on average, and anion vacancies' 0.2 eV."}, "notes": ["Charges from +2 to −2 were calculated, in a supercell of 48 atoms whose images lie 10.5 Å apart. There, at one mean-value k-point, away from Γ, VASP relaxed 29 defect structures with PBEsol, and then, with r²SCAN, the best at each charge that the defect held. A relaxation stops, often at its first step in the second functional, once it is predicted to gain under 4 meV more in the first or 8 meV in the second, and that gain is counted. One that runs out of steps may have up to 50 meV left. The size correction (after Kumagai and Oba) uses a static permittivity of 12.1 to 12.8 by axis.", "The remaining notes are on the crystal's structure and ground state.", "The gap in r²SCAN is typically 20 to 30% too narrow, by our tests."], "caution": "Some of these results are doubtful; see the notes after them.", "structure": {"cell": {"a": 12.007, "b": 5.73, "c": 5.77, "beta": 118.15}, "sites": [["Cd", "4c", 0.1289, 0, 0.8713], ["Si", "4c", 0.1271, 0.4871, 0.3822], ["As", "2a", 0, 0.7016, 0], ["P", "2b", 0, 0.2861, 0.5], ["P", "4c", 0.2497, 0.2394, 0.2969]], "relaxed_in": "r²SCAN", "starting_structure": "a calculated one from the Open Quantum Materials Database"}, "values": {"host_band_gap_eV": 1.93, "stable_charges": null, "transition_levels": [{"charges": "+2/-1", "above_valence_band_eV": null, "below_conduction_band_eV": null}, {"charges": "-1/-2", "above_valence_band_eV": 0.57, "below_conduction_band_eV": 1.36}]}, "ground_state": {"method": "r²SCAN", "program": "our DFT code", "energy_above_hull_meV_per_atom": 3, "magnetic_order": "none"}, "notes_on_the_results": {"notes": ["VASP then ran DD-RSH-CAM on five of the defect's structures and on the perfect cell, with the atoms held. Those are the states that were stable in r²SCAN or might become so, and the hybrid hasn't tested any other charge. The valence-band top is the perfect cell's highest level, moved by r²SCAN's step from its k-point to the true top, and the gap of 1.9 eV is DD-RSH-CAM's by our DFT code. DD-RSH-CAM's share of exact exchange falls from 100% at short range to 10% at long range, which is the inverse of the crystal's electronic permittivity, and is half way between at 0.4 Å.", "The study in r²SCAN has these doubts. The closed shell at a charge of 0 came out unstable beside a stable open one, from whose structure it wasn't started. So a lower form or spin of it may have been missed, and its energy and levels aren't settled. The hybrid ran only on its structures, so a level beside a charge of 0 isn't settled here either.", "As the Fermi level rises through the gap, the defect's charge seems to go from +2 to −1, then −2. (+2/−1) isn't settled, and came out 0.22 eV above the valence-band top and 1.72 eV below the conduction-band bottom. It takes more than one electron at once (negative U), and there the charge +1 lies 0.53 eV higher and 0 lies 0.03 eV higher. (−1/−2) lies 0.57 eV above the valence-band top and 1.36 eV below the conduction-band bottom.", "Counting from the valence-band top, the study from r²SCAN's energies, in HSE06's gap of 1.9 eV, has (+2/−1) at 0.21 eV; (−1/−2) at 0.36 eV. That puts (+2/−1) 1.70 eV and (−1/−2) 1.55 eV below HSE06's conduction-band bottom. Not all of that study's levels are settled.", "At a charge of −2, its 3 nearest P (at first 2.57 Å away) move about 0.2 Å inwards, and its nearest As (at first 2.64 Å away) moves about 0.25 Å inwards. At a charge of −1, with one unpaired electron and 46% of the atoms' spin on one P and one As, its 3 nearest P (at first 2.57 Å away) move about 0.15 Å inwards, and its nearest As (at first 2.64 Å away) moves about 0.25 Å inwards. At a charge of +2, one P atom nearby moves 2.7 Å, into the empty site, and then has 2 P at 2.24 to 2.36 Å and 1 As at 2.46 Å.", "At a charge of −1 a carrier has a wide orbital, which in so small a cell gains up to 0.18 eV too much by exchange with itself, so it may be bound that much less.", "At a charge of 0 or above, the vacancy's holes can bond the anions around it in many ways. So further starting structures brought those anions together, or moved one towards the empty site. The most promising new structures, if any, were also relaxed in r²SCAN, and count where it finds them clearly lower. A still lower one isn't ruled out. That near the valence-band top, and at so high a charge, (+2/−1) may not lie in the gap at all, given the error of the correction for the cell's size.", "At a charge of +2 it has in effect become P on Cd's site beside a vacancy of P. No barrier to that change was calculated, so a plain vacancy may persist, with other levels. Only the nearest neighbours are listed, so longer bonds may be left out."]}, "run_times": {"this_property": ["Our DFT code, r²SCAN DFPT permittivity and Born charges with their ground state (8 atoms, 96 k-points, further k-points of its own for the field's response): 41 s on 16 vCPUs (AMD EPYC).", "Our DFT code, RPA@r²SCAN dielectric matrix at one q-point with its ground state (8 atoms, 4 k-points, 730 empty bands, 150 eV screening cutoff): 14 s on 16 vCPUs (AMD EPYC).", "Our DFT code, DD-RSH-CAM single point (8 atoms, 60 k-points): 2.6 min on 16 vCPUs (AMD EPYC).", "Our DFT code, DD-RSH-CAM's screened stand-in single point with band energies (8 atoms, 60 k-points, bands at 5 k-points): 87 s on 16 vCPUs (AMD EPYC).", "Our DFT code, r²SCAN single point (8 atoms, 60 k-points): 8 s on 4 vCPUs (AMD EPYC).", "Our DFT code, HSE06 single point with band energies (8 atoms, 60 k-points, bands at 5 k-points): 96 s on 16 vCPUs (AMD EPYC).", "Our DFT code, r²SCAN single point with band energies (8 atoms, 5×5×5 k-mesh, bands at 4 k-points): 11 s on 4 vCPUs (AMD EPYC).", "Our DFT code, r²SCAN DFPT Γ-point phonons, permittivity and Born charges with their ground state (8 atoms, 96 k-points, further k-points of its own for the field's response): 45 s on 16 vCPUs (AMD EPYC).", "pydefect, finite-size charge corrections, 28 runs: 2 to 4 s each on 4 vCPUs, summing to 64 s.", "Its runs, timed or not, include those on the perfect crystal, and the semilocal search for the defect's structures."]}}